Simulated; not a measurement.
{"formula": "LiGdS2", "space_group": "R-3m", "property": "magnetic ordering temperature, exchange couplings and magnons", "method": {"name": "r²SCAN fit to collinear orders' energies, with a classical Monte Carlo", "program": "The DFT code and UppASD 6.0.2", "known_error": "Our tests had too few crystals with such spins to give its error."}, "notes": ["These values belong to the calculated collinear order, which may well not be the real one, and another order would have others.", "The couplings are from the energies of collinear orders, with the relaxed crystal held. 16 runs were made, in cells of up to 16 atoms. The k-meshes have 24 to 64 points.", "The Curie–Weiss temperature is much rougher than an ordering temperature, and can have the wrong sign where couplings compete.", "A coupling's neighbours are the number of such pairs that an atom of its first site has, on average.", "With the same couplings, quantum spins S would have mean-field and Curie–Weiss temperatures (S + 1)/S times as large as these classical ones.", "The model leaves out the spins' dipolar energy, which matters where they order at a few kelvin.", "The remaining notes are on the crystal's structure and ground state.", "The gap in r²SCAN is typically 20 to 30% too narrow, by our tests.", "r²SCAN can choose the wrong magnetic order, or give one to a crystal that really has none."], "caution": "Some of these results are doubtful; see the notes after them.", "values": {"neel_temperature_K": null, "mean_field_temperature_K": null, "curie_weiss_temperature_K": -10, "model_keeps_the_order": null, "magnon_bandwidth_meV": null, "mean_spins_with_what_they_induce_μB": {"Gd": 7.0}, "chief_couplings": [{"pair": "Gd–Gd", "distance_Å": 3.96, "neighbours": 6, "spins": "67% opposed", "J_meV": -0.38}, {"pair": "Gd–Gd", "distance_Å": 6.59, "neighbours": 6, "spins": "67% opposed", "J_meV": -0.03}, {"pair": "Gd–Gd", "distance_Å": 6.85, "neighbours": 6, "spins": "67% opposed", "J_meV": -0.03}]}, "structure": {"cell": {"a": 3.955, "c": 18.542}, "sites": [["Li", "3a", 0, 0, 0], ["Gd", "3b", 0, 0, 0.5], ["S", "6c", 0, 0, 0.2504]], "relaxed_in": "r²SCAN", "starting_structure": "a calculated one from the Materials Project"}, "ground_state": {"method": "r²SCAN", "program": "dft", "energy_above_hull_meV_per_atom": 0, "magnetic_order": "antiferromagnetic"}, "notes_on_the_results": {"notes": ["They are fitted to E = −Σ J e·e over pairs of unit vectors, so a positive J favours parallel spins. There are 5 couplings, out to 7.9 Å, which take in those of longer bonds. Of the couplings, 2 are too small to tell from none, and taken as none. The fit misses the energies by 0.03 meV per spin, where those energies span 1.8 meV per spin. So large a misfit could hide weak couplings that matter, so the results are rough.", "All of one atom's couplings add up to: Gd +0.87 meV. In such a sum each counts as positive where it favours this order. In the model, parallel spins lie 1.7 meV per spin above this order, with the structure held.", "Cooled in UppASD, the model ends in a spiral or canted state, 0.05 meV per spin below this order. That gain is 10.8% of the cooled state's energy. In that state the Gd–Gd pairs at 3.96 Å that are parallel in this order have a mean cosine of −0.35, and the Gd–Gd pairs at 3.96 Å that are opposed in this order have a mean cosine of −0.57. The gain is under twice what the fit misses its own energies by, so it doesn't show which state is really lower.", "In a classical Monte Carlo (UppASD) the cooled state orders at 0.89 K, against 3.8 K in mean field. Since that state isn't the collinear order that was calculated, neither of its temperatures is given as a value. In one direction its order has next to no stiffness, since its layers or chains are hardly coupled or since couplings cancel, and a lone layer or chain of such spins never quite orders. So the Monte Carlo's figure is only an estimate: the temperature at which the order spreads across the finite sample that was simulated, or across one of its layers. Whether and where the real crystal orders would depend on its anisotropy and on quantum fluctuations, which are left out."]}, "run_times": {"this_property": ["r²SCAN single point, 16 runs (spin-polarised): from 5 s (8 atoms, 64 k-points) to 23 s (16 atoms, 36 k-points) on 4 vCPUs, summing to 3.4 min.", "UppASD, classical Heisenberg Monte Carlo temperature scan with the model's ground state (2 spins and 18 couplings per cell, supercells of some thousands of spins): 33 s on 16 vCPUs (AMD EPYC).", "Together these used 22 vCPU-minutes."]}}